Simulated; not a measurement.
{"formula": "NH4NaSO4·2H2O", "space_group": "P2_12_12_1", "property": "electronic permittivity and Born charges", "method": {"name": "HSE06 perturbation theory, with the ions held, on the structure from r²SCAN+rVV10", "program": "dft", "known_error": "In our tests of HSE06 on 19 crystals without moments, the electronic permittivity was typically 2% from the measured one, and at worst 35% too low, but no tested crystal was molecular or hydrogen-bonded."}, "notes": ["The indices and the reflectance, at normal incidence, hold well below the gap and above the vibrations, and the polarisability is by Clausius and Mossotti's relation. A single permittivity is a mean over directions, and the single index and the reflectance follow from the mean electronic permittivity. The principal indices are listed lowest first, and the birefringence is their spread.", "Tensors have x along a and y in the plane of a and b, and a Born tensor is that of the atom at its site's listed position, with a row for each direction of the field. An element's sites are numbered in the structure's order.", "The structure's stability wasn't tested in HSE06.", "The remaining notes are on the crystal's structure and ground state.", "The gap in r²SCAN+rVV10 is typically 20 to 30% too narrow, by our tests."], "structure": {"cell": {"a": 6.193, "b": 8.011, "c": 12.637}, "sites": [["Na", "4a", 0.0813, 0.2315, 0.4873], ["N", "4a", 0.1362, 0.1451, 0.1568], ["H", "4a", -0.0011, 0.7203, 0.3418], ["H", "4a", 0.1267, 0.6001, 0.824], ["H", "4a", 0.1385, 0.077, 0.0876], ["H", "4a", 0.1407, 0.0665, 0.2215], ["H", "4a", 0.1601, 0.4724, 0.9133], ["H", "4a", 0.2066, 0.7675, 0.1981], ["H", "4a", 0.2324, 0.4066, 0.6527], ["H", "4a", 0.2339, 0.7746, 0.6578], ["S", "4a", 0.1235, 0.1071, 0.884], ["O", "4a", 0.0731, 0.5828, 0.6828], ["O", "4a", 0.1088, 0.2668, 0.9403], ["O", "4a", 0.1406, 0.9677, 0.9607], ["O", "4a", 0.1718, 0.592, 0.8977], ["O", "4a", 0.1833, 0.8939, 0.3133], ["O", "4a", 0.1955, 0.6985, 0.1347]], "relaxed_in": "r²SCAN+rVV10", "starting_structure": "a calculated one from the Materials Project"}, "values": {"electronic_permittivity": 2.11, "refractive_index": 1.45, "principal_refractive_indices": [1.438, 1.462, 1.463], "birefringence": 0.025, "reflectance_below_the_gap": 0.034, "electronic_polarisability_Å3_per_formula_unit": 10.1, "electronic_permittivity_tensor": [[2.07, 0, 0], [0, 2.14, 0], [0, 0, 2.14]], "born_charges_e": [{"site": "Na", "mean": 1.11, "tensor": [[1.07, -0.03, -0.01], [-0.08, 1.18, 0.03], [-0.08, 0.06, 1.08]]}, {"site": "N", "mean": -0.72, "tensor": [[-0.69, 0.06, -0.05], [0.03, -0.72, 0.06], [-0.01, 0, -0.75]]}, {"site": "H1", "mean": 0.5, "tensor": [[0.73, 0.43, -0.08], [0.35, 0.53, -0.07], [-0.05, -0.02, 0.25]]}, {"site": "H2", "mean": 0.53, "tensor": [[0.39, -0.02, 0.21], [-0.04, 0.31, -0.1], [0.13, -0.06, 0.9]]}, {"site": "H3", "mean": 0.5, "tensor": [[0.22, 0.01, 0.03], [0, 0.33, 0.17], [0.01, 0.33, 0.95]]}, {"site": "H4", "mean": 0.52, "tensor": [[0.28, -0.18, 0.13], [-0.1, 0.63, -0.4], [0.07, -0.44, 0.66]]}, {"site": "H5", "mean": 0.6, "tensor": [[0.36, 0.06, -0.02], [0.09, 1.12, -0.21], [-0.01, -0.11, 0.32]]}, {"site": "H6", "mean": 0.56, "tensor": [[0.31, 0.08, 0.02], [0.02, 0.56, 0.33], [-0.06, 0.38, 0.79]]}, {"site": "H7", "mean": 0.57, "tensor": [[0.61, -0.4, -0.03], [-0.35, 0.86, 0.05], [0.03, -0.02, 0.25]]}, {"site": "H8", "mean": 0.49, "tensor": [[0.64, 0.42, -0.02], [0.34, 0.58, -0.05], [-0.01, -0.01, 0.24]]}, {"site": "S", "mean": 3.34, "tensor": [[3.54, 0.03, 0.03], [0.14, 3.03, 0.15], [-0.14, -0.17, 3.46]]}, {"site": "O1", "mean": -1.54, "tensor": [[-1.94, 0.11, -0.6], [0.25, -1.23, 0.16], [-0.55, 0.06, -1.46]]}, {"site": "O2", "mean": -1.37, "tensor": [[-0.94, 0.01, 0], [-0.01, -1.98, -0.42], [0.05, -0.37, -1.18]]}, {"site": "O3", "mean": -1.44, "tensor": [[-0.94, 0.06, -0.08], [0.04, -1.62, 0.43], [-0.07, 0.56, -1.77]]}, {"site": "O4", "mean": -1.04, "tensor": [[-0.9, 0.01, -0.08], [0.03, -1.19, 0.16], [-0.05, 0.11, -1.05]]}, {"site": "O5", "mean": -1.57, "tensor": [[-1.79, -0.15, -0.62], [-0.12, -1.2, 0.04], [-0.65, 0.04, -1.71]]}, {"site": "O6", "mean": -1.05, "tensor": [[-0.95, 0.14, -0.01], [0.13, -1.2, -0.12], [0.06, -0.19, -1.0]]}]}, "measured": ["Measured: refractive index 1.453 (lecontite, at 589 nm, greatest principal value).", "Measured: refractive index 1.452 (lecontite, at 589 nm, middle principal value)."], "ground_state": {"method": "r²SCAN+rVV10", "program": "dft", "energy_above_hull_meV_per_atom": 1, "magnetic_order": "none"}, "run_times": {"this_property": ["HSE06 single point (68 atoms, 4 k-points): 50 s on 16 vCPUs (Intel Xeon).", "HSE06 DFPT permittivity and Born charges with their ground state (68 atoms, 4 k-points, further k-points of its own for the field's response): 3.1 min on 16 vCPUs (Intel Xeon).", "Together these used 63 vCPU-minutes."]}}